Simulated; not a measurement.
{"formula": "BaCu3Pd4O12", "space_group": "Im-3", "property": "plasma frequency and Fermi velocity", "method": {"name": "r²SCAN+U (U = 3 eV on Cu)", "program": "The DFT code and BoltzTraP2 26.3.1", "known_error": "In our tests on 28 metals, its plasma frequencies missed the measured ones by 13% in the median and were mostly too high, most of all in the magnets Fe and FeSn, at 1.7 and 2.6 times the measured."}, "notes": ["BoltzTraP2 interpolated the bands from 148 irreducible k-points. The sums over the Fermi surface are at 300 K, without spin–orbit coupling. The plasma frequency is Drude's, unscreened. All electrons are taken to have one mean free path λ, which isn't calculated. Correlations that make electrons heavier are left out.", "These figures depend on the U, and this method can leave a real Mott insulator metallic.", "These are the figures of the magnetic order that is given, and can change much with that order.", "The remaining notes are on the crystal's structure and ground state.", "r²SCAN+U can choose the wrong magnetic order, or give one to a crystal that really has none."], "caution": "The crystal's structure or ground state is in some doubt; see the notes after the results.", "structure": {"cell": {"a": 7.545}, "sites": [["Ba", "2a", 0, 0, 0], ["Cu", "6b", 0, 0.5, 0.5], ["Pd", "8c", 0.25, 0.25, 0.25], ["O", "24g", 0, 0.1796, 0.3176]], "relaxed_in": "r²SCAN+U (U = 3 eV on Cu)", "starting_structure": "a calculated one from the Alexandria database"}, "values": {"plasma_frequency_eV": 0.91, "rms_fermi_velocity_1e5_m_per_s": 1.32, "resistivity_times_mean_free_path_1e-16_ohm_m2": 102, "spin_polarisation_of_current_percent": 71}, "ground_state": {"method": "r²SCAN+U", "program": "dft", "energy_above_hull_meV_per_atom": 52, "magnetic_order": "ferromagnetic", "kind_of_order_is_decided_in_this_method": false}, "notes_on_the_results": {"notes": ["The mean plasma frequency is 0.84 eV for the majority spin and 0.34 eV for the minority spin, which add in squares. In these sums the two spins have 0.18 and 0.02 states per eV and atom, with root-mean-square velocities of 1.28 and 1.59 × 10⁵ m/s. With one relaxation time, the current's spin polarisation is 71%, in favour of the majority spin.", "The remaining notes are on the crystal's structure and ground state.", "The magnetic order is undecided, since the lowest states are too close to rank with confidence.", "The crystal comes out as a metal with its U, which suits insulators: a U favours moments, and an order of charges or orbitals that would open a gap can be missed."]}, "run_times": {"this_property": ["r²SCAN+U single point with band energies, 5 runs (20 atoms, 8×8×8 k-mesh, spin-polarised): from 24 s (bands at 24 k-points) to 2.1 min (bands at 320 k-points) on 16 vCPUs (Intel Xeon), summing to 5.1 min.", "BoltzTraP2, band interpolation and Boltzmann transport, 3 runs (20 atoms, 18 bands): from 4 s (24 irreducible k-points) to 5 s (148 irreducible k-points) on 4 vCPUs (AMD EPYC), summing to 14 s.", "Together these used 82 vCPU-minutes."]}}